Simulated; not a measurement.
{"formula": "Ca3Cr2Si3O12", "space_group": "Ia-3d", "property": "the elastic constants, and the bulk, shear and Young's moduli", "method": {"name": "small strains, starting from the crystal as relaxed in optB86b-vdW", "program": "VASP 6.6.1", "run_in": "optB86b-vdW", "as_run": ["VASP strained the relaxed crystal, in optB86b-vdW."], "in_general": "The cell is strained slightly along each independent direction, its atoms are relaxed, and the elastic constants are read from the stresses, in the ground state's own method and magnetic order. The moduli are Hill's means for a dense polycrystal at 0 K. They say how a perfect crystal gives at first, and nothing of when it yields or breaks. Our DFT code, VASP or ABINIT gives the forces and stresses, and our own scripts fit the constants to them. Outside our DFT code they also relax the atoms, and they correct VASP's stress for its cutoff."}, "notes": ["VASP strained the relaxed crystal, in optB86b-vdW."], "values": {"bulk_modulus_in_GPa": 154, "shear_modulus_in_GPa": 89, "Young's_modulus_in_GPa": 223}, "structure": {"cell": {"a": 12.022}, "sites": [["Ca", "24c", 0.125, 0, 0.25], ["Cr", "16a", 0, 0, 0], ["Si", "24d", 0.375, 0, 0.25], ["O", "96h", 0.0387, 0.0486, 0.6542]], "relaxed_in": "optB86b-vdW", "starting_structure": "a measured one from the Crystallography Open Database"}, "notes_on_the_results": {"notes": ["Elastic constants in GPa (atoms relaxed under strains of about 1%): C₁₁ = 293, C₁₂ = 84.7, C₄₄ = 79.7.", "A polycrystal, by Hill's mean: bulk modulus 154 GPa, shear modulus 88.7 GPa, Young's modulus 223 GPa, Poisson's ratio 0.26."]}, "run_times": {"this_calculation": ["The learned potential PET-OMat, finite-difference Hessian to precondition DFT's relaxation, 3 runs (80 atoms): 13 to 27 s each on 4 vCPUs (AMD EPYC), summing to 66 s.", "VASP, optB86b-vdW relaxation in a fixed cell for the elastic constants, 3 runs (80 atoms, 3×3×3 k-mesh, spin-polarised): from 23 min (2 steps) to 77 min (3 steps) on 32 vCPUs, summing to 2.5 h.", "Together these used 81 vCPU-hours."]}}